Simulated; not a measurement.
{"formula": "Ba2CoSbO6", "space_group": "I4/mmm", "property": "dielectric response", "method": {"name": "r²SCAN+U (U = 2.3 eV on Co) finite displacements for the vibrations and the Born charges, by forces and Berry phases, and HSE06 perturbation theory for the electronic permittivity, at 0 K, in its magnetic order", "program": "dft", "known_error": "In our tests of this method on magnetic insulators in which HSE06 gave a value, most of them with a U, the electronic permittivity was typically 5% from the measured one (12 crystals, whose mean errors reached 10%), and the static one typically 7% (15, many measured at room temperature, whose mean errors reached 21%)."}, "notes": ["Perturbation theory here doesn't take r²SCAN with spin, so the electronic permittivity is HSE06's, on the same structure.", "The indices and the reflectance, at normal incidence, hold well below the gap and above the vibrations, and the polarisability is by Clausius and Mossotti's relation. A single permittivity is a mean over directions, and the single index and the reflectance follow from the mean electronic permittivity. The principal indices are listed lowest first, and the birefringence is their spread.", "Tensors have x along a and y in the plane of a and b, and a Born tensor is that of the atom at its site's listed position, with a row for each direction of the field. An element's sites are numbered in the structure's order.", "The listed frequencies are harmonic, at Γ and transverse, with each degenerate set given once. Stability away from Γ wasn't calculated.", "The values leave out spin–orbit coupling.", "The remaining notes are on the crystal's structure and ground state.", "In our tests on oxides, the gap in r²SCAN with a U missed measured ones by 0.5 eV on average, and was about as often too wide as too narrow.", "r²SCAN+U can choose the wrong magnetic order, or give one to a crystal that really has none."], "caution": "Some of these results are doubtful; see the notes after them.", "structure": {"cell": {"a": 5.831, "c": 7.86}, "sites": [["Ba", "4d", 0, 0.5, 0.25], ["Co", "2a", 0, 0, 0], ["Sb", "2b", 0, 0, 0.5], ["O", "4e", 0, 0, 0.2395], ["O", "8h", 0.2599, 0.2599, 0]], "relaxed_in": "r²SCAN+U (U = 2.3 eV on Co)", "starting_structure": "a calculated one from the Alexandria database"}, "values": {"static_permittivity": 24.5, "electronic_permittivity": 4.96, "ionic_permittivity": 19.5, "refractive_index": 2.23, "principal_refractive_indices": [2.144, 2.144, 2.383], "birefringence": 0.239, "reflectance_below_the_gap": 0.145, "electronic_polarisability_Å3_per_formula_unit": 18.2, "static_permittivity_tensor": [[22.0, 0, 0], [0, 22.0, 0], [0, 0, 29.5]], "electronic_permittivity_tensor": [[4.6, 0, 0], [0, 4.6, 0], [0, 0, 5.68]], "born_charges_e": [{"site": "Ba", "mean": 2.76, "tensor": [[2.74, 0, 0], [0, 2.74, 0], [0, 0, 2.81]]}, {"site": "Co", "mean": 4.26, "tensor": [[3.79, 0, 0], [0, 3.79, 0], [0, 0, 5.2]]}, {"site": "Sb", "mean": 5.95, "tensor": [[5.23, 0, 0], [0, 5.23, 0], [0, 0, 7.38]]}, {"site": "O1", "mean": -2.85, "tensor": [[-1.85, 0, 0], [0, -1.85, 0], [0, 0, -4.85]]}, {"site": "O2", "mean": -2.51, "tensor": [[-2.7, -0.74, 0], [-0.74, -2.7, 0], [0, 0, -2.13]]}], "infrared_active_frequencies_cm-1": [145, 150, 190, 241, 271, 315, 327, 553, 576], "permittivity_that_each_adds": [0.42, 1.98, 6.81, 6.79, 0.04, 2.07, 0.0, 0.72, 0.69], "other_optical_frequencies_cm-1": [123, 133, 145, 151, 260, 366, 372, 451, 469, 709], "highest_polar_longitudinal_frequency_cm-1": 723}, "ground_state": {"method": "r²SCAN+U", "program": "dft", "energy_above_hull_meV_per_atom": 10, "magnetic_order": "antiferromagnetic", "kind_of_order_is_decided_in_this_method": false}, "notes_on_the_results": {"notes": ["Of the 19.5 that the ions add to the mean permittivity, 6.81 comes from the vibration at 190 cm⁻¹ (kinetic energy 74% Co and 22% O), 6.79 from that at 241 cm⁻¹ (74% O and 21% Sb) and 2.07 from that at 315 cm⁻¹ (55% O and 41% Sb). The lowest vibration that adds 0.1 or more is at 145 cm⁻¹ (49% Ba, 28% Sb, 12% Co and 10% O), and adds 0.42. The polar vibrations' mean frequency, weighted by what each adds and taken over inverse squares, is 211 cm⁻¹.", "The lowest optical vibration's kinetic energy is 95% Ba, and the highest one's 100% O.", "Where the gap without exact exchange is narrow or closed, as it is here, HSE06's electronic permittivity can be far off.", "The structure's symmetry forbids piezoelectricity.", "For comparison, the crystal was relaxed again and calculated wholly in PBEsol, with a U of 3.32 eV on Co. Its volume there is 1.4% smaller. Its gap on the k-mesh is then 1.11 eV. That gives a mean electronic permittivity of 6.84 and a static one of 29.0, with the lowest vibration at 114 cm⁻¹. That relaxation, and any run in PBEsol with phonons or Berry phases, count in this record's times, but not in its values.", "The remaining notes are on the crystal's structure and ground state.", "The crystal lies 10 meV per atom above another structure of this formula, one built by analogy with a form of Ba₂CoIrO₆, in space group C2/m."]}, "run_times": {"this_property": ["r²SCAN+U finite-difference Γ-point phonons with their ground state (20 atoms, 64 k-points, spin-polarised): 2.0 min on 16 vCPUs (AMD EPYC).", "r²SCAN+U single point with Berry-phase polarisation, 5 runs (20 atoms, 100 k-points, spin-polarised): 17 to 45 s each on 4 vCPUs (AMD EPYC), summing to 3.0 min.", "r²SCAN+U single point with Berry-phase polarisation, 8 runs (20 atoms, 100 k-points, spin-polarised): 9 to 29 s each on 16 vCPUs (AMD EPYC), summing to 2.5 min.", "HSE06 single point (20 atoms, 3×3×3 k-mesh, spin-polarised): 1.8 min on 16 vCPUs (AMD EPYC).", "HSE06 DFPT permittivity and Born charges with their ground state (20 atoms, 3×3×3 k-mesh, further k-points of its own for the field's response, spin-polarised): 3.0 min on 32 vCPUs (AMD EPYC).", "PBEsol+U single point, 5 runs (20 atoms, spin-polarised): from 11 s (36 k-points, light settings) to 27 s (150 k-points) on 4 vCPUs (AMD EPYC), summing to 76 s.", "PBEsol+U search for the lowest filling of the orbitals, 2 runs (20 atoms, spin-polarised, light settings): 18 s (18 k-points) and 23 s (8 k-points) on 4 vCPUs (AMD EPYC).", "PBEsol+U relaxation (20 atoms, 36 k-points, spin-polarised, 5 steps): 25 s on 4 vCPUs (AMD EPYC).", "PBEsol+U single point with band energies, 2 runs (20 atoms, 150 k-points, spin-polarised): 14 s (bands at 36 k-points) and 15 s (bands at 44 k-points) on 16 vCPUs (AMD EPYC).", "PBEsol+U single point with band energies (20 atoms, 150 k-points, bands at 7 k-points, spin-polarised): 30 s on 4 vCPUs (AMD EPYC).", "PBEsol+U DFPT Γ-point phonons, permittivity and Born charges with their ground state (20 atoms, 96 k-points, further k-points of its own for the field's response, spin-polarised): 2.0 min on 16 vCPUs (AMD EPYC).", "Together these used 4.3 vCPU-hours."]}}